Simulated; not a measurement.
{"formula": "Sb2S3", "space_group": "P-1", "property": "band gap's change with temperature", "method": {"name": "the non-adiabatic theory of Allen, Heine and Cardona, with r²SCAN's electrons and harmonic phonons from displaced atoms in a supercell", "program": "VASP 6.6.1, with our DFT code for the Born charges and the electronic permittivity; UPET 0.3.1 for the learned potentials; phonopy 4.13.0 to test the phonons; and our own scripts for the force constants, the longest polar waves and Fröhlich's estimate", "known_error": "In our tests on tetrahedral group IV, III–V and II–VI semiconductors, 12 slopes near 300 K were typically 12% off measurement, mostly too gentle, and 15 zero-point shifts 40% off (most against the values in Miglio et al., arXiv:2011.12765), mostly too large in size, but other crystals may err far more: in LiH the method missed nearly all of the gap's measured fall from 0 to 300 K."}, "notes": ["Any expansion would have been doubtful here, as the learned potential that gives it has no dispersion, which layers, chains and molecules need.", "The phonons were calculated in one supercell, of 160 atoms and with one wave vector for its electrons, and interpolated to a mesh of 12×8×10, with a correction for longer polar waves.", "A broadening of the levels by 20 meV leaves the polar phonons' part of the slope unsure by about 20%, and usually too steep.", "With Sb, spin–orbit coupling can change an edge and its shift.", "Each shift, and each change of the cell, is from the static crystal, whose atoms are at rest. A band edge's shift is positive upward in energy. The edges' wave vectors are the ground state's, and a real or warm crystal may order its valleys otherwise. Excitons, spin–orbit coupling and the phonons' anharmonicity are left out.", "The vibrations are calculated without rVV10, in the cell that was relaxed with it.", "In our tests on layered HfS₂ and MoSe₂, the gap's fall from 0 to 300 K at a fixed lattice was a fifth and a half of the measured one (PMC9502516 and PMC8978178), and the expansion made both misses larger.", "Fröhlich's binding, αħω, is what the field of the polar phonons alone would give a carrier at its band edge, and is only for comparison. Its mass is the square of the mean of √m over directions and over the edge's bands, a polar phonon's energy from the edge.", "A band edge's k is in the reciprocal vectors of the cell that is given.", "The remaining notes are on the crystal's structure and ground state.", "The gap in r²SCAN+rVV10 is typically 20 to 30% too narrow, by our tests."], "caution": "Some of these results are doubtful; see the notes after them.", "values": {"slope_at_300_K_meV_per_K": null, "zero_point_shift_meV": null, "shift_at_300_K_meV": null}, "structure": {"cell": {"a": 6.211, "b": 8.804, "c": 10.501, "alpha": 100.19, "beta": 97.85, "gamma": 89.09}, "sites": [["Sb", "2i", 0.0624, 0.1378, 0.1507], ["Sb", "2i", 0.1632, 0.8184, 0.3454], ["Sb", "2i", 0.42, 0.6965, 0.6632], ["Sb", "2i", 0.3882, 0.3664, 0.8343], ["S", "2i", 0.0593, 0.0904, 0.3766], ["S", "2i", 0.0383, 0.27, 0.8752], ["S", "2i", 0.2321, 0.394, 0.2366], ["S", "2i", 0.2777, 0.4308, 0.6141], ["S", "2i", 0.3106, 0.7678, 0.8841], ["S", "2i", 0.4879, 0.892, 0.2608]], "relaxed_in": "r²SCAN+rVV10", "starting_structure": "a guess, made by putting other elements into another crystal's structure, and relaxing or resizing it with learned potentials"}, "ground_state": {"method": "r²SCAN+rVV10", "program": "our DFT code", "energy_above_hull_meV_per_atom": 39, "band_gap_eV": 1.95, "band_gap_with_spin_orbit_eV": 1.92, "magnetic_order": "none"}, "notes_on_the_results": {"notes": ["No value is given.", "In r²SCAN a phonon branch is imaginary or nearly so between the wave vectors that were calculated.", "Either the crystal is close to a distortion or the interpolation fails, and harmonic averages can't be trusted.", "The run's numbers follow all the same, and may be far off.", "At a fixed lattice, zero-point motion moves the valence edge (at a point near k = (0.15, 0.01, −0.19)) by +48 meV and the conduction edge (at the zone-boundary point k = (0.5, −0.5, 0)) by −73, and so the gap by −120.", "At 300 K these are +98, −181 and −280 meV.", "For comparison, the long-range field of polar phonons alone would bind a hole by 35 meV (α = 1.2, with ⟨√m⟩² = 1.2 electron masses), and an electron by 27 meV (α = 0.89, with ⟨√m⟩² = 0.66 electron masses).", "That is Fröhlich's αħω, with ε∞ = 6.9, ε₀ = 10.5 and a mean polar phonon of 30 meV.", "The phonons' mean energy is 22 meV.", "The atoms' root mean square displacements along one axis at 0 and 300 K are, in pm: S 6.3 and 17.0; Sb 4.6 and 15.5.", "The crystal distorts, or has imaginary modes at rest or under a slight strain, in the learned potential PET-OMAD, which relaxes the structure in place of DFT.", "The thermal expansion is left out, since in the learned potential PET-MAD, which relaxes the structure in place of DFT, the crystal doesn't keep its structure as it relaxes.", "Without the expansion there are no totals.", "At a fixed lattice, the gap changes by −0.732 meV/K near 300 K.", "None of these shifts is settled.", "Halving that mesh moves the shifts at 0 and 300 K by 10 and 2 meV, and the slope by 0.05 meV/K.", "Some phonons come out imaginary or next to zero from the interpolation, and the imaginary ones are left out.", "In a first supercell, of 80 atoms, a phonon branch came out imaginary or nearly so between the calculated wave vectors, so the run was repeated in one of 160 atoms, whose result this is.", "In the first supercell the gap's shifts at a fixed lattice, at 0 and 300 K, were −121 and −286 meV, with a slope of −0.755 meV/K, and may be far off.", "In VASP's runs for the vibrations, the gap between the wave vectors of the ground state's edges is 1.97 eV before any shift.", "The modes that slide and bend the layers are therefore rough, and so is the slope, which they feed.", "The remaining notes are on the crystal's structure and ground state.", "The crystal lies 39 meV per atom above another structure of this formula, one from the Materials Project in space group Pnma, whose strongest bonds, judged by their lengths, form chains."]}, "run_times": {"this_property": ["Our DFT code, r²SCAN single point (20 atoms, 36 k-points): 11 s on 16 vCPUs (Intel Xeon).", "Our DFT code, r²SCAN DFPT permittivity and Born charges with their ground state (20 atoms, 36 k-points, further k-points of its own for the field's response): 57 s on 16 vCPUs (AMD EPYC).", "The learned potential PET-OMAD, relaxation (20 atoms): 14 s on 16 vCPUs (Intel Xeon).", "The learned potential PET-MAD, relaxation (20 atoms): 19 s on 16 vCPUs (AMD EPYC)."]}}